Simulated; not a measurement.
{"formula": "Co2TaAl", "space_group": "Fm-3m", "property": "vacancy", "of": {"defect": "Co vacancy", "charge": 0}, "method": {"name": "r²SCAN supercell, relaxed in a fixed cell", "program": "dft", "known_error": "In 25 pure metals the vacancy's energy was 0.3 eV from the measured one on average and up to 1.1 eV off; no alloy or metallic compound was checked, and of magnetic compounds only two oxides, whose O vacancies were 0.3 and 0.9 eV too high."}, "notes": ["It is in a ferromagnetic supercell of 64 atoms that repeats every 10.3 Å.", "In the compound the chemical potential of Co is at most its element's, and wherever it is lower, the vacancy costs less by as much.", "The values leave out spin–orbit coupling.", "The remaining notes are on the crystal's structure and ground state.", "r²SCAN can give a metal moments that are too large, or that the real one lacks, and can choose the wrong order."], "values": {"formation_energy_with_its_atom_put_in_its_element_eV": 1.83, "the_same_with_no_atom_moved_eV": 2.14, "element_as": "ferromagnetic fcc Co (space group Fm-3m, lower in r²SCAN than its usual form)", "change_of_net_moment_muB": -3.0}, "structure": {"cell": {"a": 5.921}, "sites": [["Co", "8c", 0.25, 0.25, 0.25], ["Ta", "4a", 0, 0, 0], ["Al", "4b", 0.5, 0.5, 0.5]], "relaxed_in": "r²SCAN", "starting_structure": "a calculated one from the Materials Project"}, "ground_state": {"method": "r²SCAN", "program": "dft", "energy_above_hull_meV_per_atom": 0, "magnetic_order": "ferromagnetic"}, "notes_on_the_results": {"notes": ["Relaxing moves the nearest atoms: 4 Ta by 0.12 Å inwards; 4 Al by 0.01 Å outwards; 6 Co by 0.02 Å outwards.", "A learned potential (PET-OMat) gave DFT its first guess, and found no other low minimum by pushing the atoms around this vacancy."]}, "run_times": {"this_property": ["The learned potential PET-OMat, relaxations of a supercell with a vacancy (63 atoms, 1 defect position): 23 s on 16 vCPUs (AMD EPYC).", "r²SCAN relaxation in a fixed cell, 2 runs (3×3×3 k-mesh, spin-polarised, 4 steps): 41 s (63 atoms) and 47 s (64 atoms) on 16 vCPUs (AMD EPYC).", "r²SCAN single point, 2 runs (4 atoms, spin-polarised): 2 s (432 k-points) and 6 s (3,456 k-points) on 4 vCPUs.", "r²SCAN single point, 2 runs (63 atoms, spin-polarised): 33 s (3×3×3 k-mesh) and 2.0 min (6×6×6 k-mesh) on 16 vCPUs (AMD EPYC).", "Together these used 71 vCPU-minutes.", "Its runs, timed or not, include those on the perfect crystal, but not any shared ones behind its element's energy."]}}